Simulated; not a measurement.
{"step": "Mo(C6H6)2* → Mo(C6H6)* + C6H6*", "covered_by": "O*, 18 in the cell, or 10.8 a nm²", "abbreviations": {"C6H6": "benzene, C6H6"}, "face": "Mo(321)", "about": "Part of a network of reactions for the thermal atomic layer deposition of Mo on itself. The slab was cut from the crystal at rev-vdW-DF2's lattice (a = 3.149 Å), and is 8.2 Å thick, with its lowest 45% of atoms held. It has narrow (110) terraces, between close-packed steps. In rev-vdW-DF2's tests of this slab with Cl, CO and an adatom, a finer k-mesh than the energies' moved an energy of adsorption by up to 0.02 eV (0.9%), a wider cell (where the site was the same) by 0.010 eV (0.5%), and more held layers by 0.007 eV (0.4%), where the percentages are of those energies' mean size.", "method": "Plane-wave PAW DFT in our DFT code. rev-vdW-DF2 made the structures and vibrations, from starts that learned potentials proposed, and r²SCAN+rVV10, optB88-vdW and RPBE are single points on those structures. optB88-vdW is close kin to rev-vdW-DF2, so their agreement shows little. RPBE has no dispersion, so it binds large fragments too weakly, to the slab and to each other. A star marks what is adsorbed. Energies are electronic, with no zero-point energy unless they say so. PET-MAD ran with D3 dispersion. The slab is Mo99, with its lowest 45 atoms held, in a cell of 1.67 nm² by 27.5 Å, with a dipole correction. Its k-mesh is 2×2 shifted for structures and 2×2 shifted for energies, which are extrapolated from a Gaussian smearing of 0.2 eV. Each energy had a search for lower electronic states. rev-vdW-DF2's also tested for a magnet, and the other methods have spin only where it found one. In a bond or a structure the slab's atoms are marked (s) and the layer's (l), and z is from the slab's highest atom under the layer alone. Atoms count as bonded within 1.22 times the sum of their covalent radii plus 0.1 Å, and hollows of different stacking aren't told apart. Wavenumbers are with the slab held still, so by the reduced mass the stretch of a bond to one of its atoms is too low, by up to about half where that atom is much the lighter. The layer is held still too, so the stretch of a heavy atom's bond to one of its light atoms can be several times too low. The layer's copies are spectators, and whatever the equation names is added to them. Every structure has that same count, which stay whole on the slab but are arranged anew, and its energy is taken against the layer alone, as its own search arranged it, which needn't be the lowest way. What is added can squeeze the spectators into the rest of a small cell, which can cost more than on a wide face at this coverage. Only a metal atom that is added, bare or in a complex, may bond to spectators, and not if one of its ligands is their like. Any other bond to one counts as another species, and so as another step. Whether such a layer would form, or last at a process's temperature, isn't tested here. Each reactant and product is at its lowest found, in a cell of its own with the whole layer. But Mo(C6H6)2* was sought by landing the free molecule, so a lower form may lie behind a barrier. A path may pass through such a form, and the values still count from the given one.", "the_layer_alone_in_rev-vdW-DF2": {"copies_by_their_bonds": {"O to 3 Mo": 18}}, "search": "The learned potential PET-MAD began 64 scans, tried tops in 160 further arrangements of the spectators, and refined the lowest. A further search put DFT's top on the clean face among the spectators. DFT tried only the lowest few paths, and a lower one may exist. Moves between sites, of the spectators too, are taken to be faster than the step.", "known_errors": ["Against 15 barriers of small molecules on Ru, Rh, Ir and NiAl, derived from measurements (three are those of functionals that match molecular beams, one of them RPBE), the mean absolute error was 0.41 eV (46% of the mean size) in rev-vdW-DF2, 0.50 (55%) in r²SCAN+rVV10, 0.35 (39%) in optB88-vdW and 0.16 (18%) in RPBE. On average rev-vdW-DF2 put the 7 from the gas 0.56 eV (77%) too low, the 5 splittings on the surface 0.29 eV (31%) too low and the 3 recombinations 0.28 eV (22%) too high. In rev-vdW-DF2, 29 differences between them of over 0.2 eV (0.87 on average) were 58% off, and 86% had the right sign. So rev-vdW-DF2 missed our pass mark (0.2 eV and 25%, with differences under 50% off and 85% right in sign). RPBE met it. Trends between faces are barely tested. No measured case had a halogen, a precursor or a large ligand, or was on Mo or a silicide.", "In all 26 whole reactions that were checked against tabulated enthalpies (of metal halides, carbonyls and RuO₄), all four methods put the way from the gaseous precursor to the film too far uphill, by a mean 1.6 to 1.9 eV a molecule (47% to 57% of the mean size). Their spread doesn't show this error, and how it's shared among the steps is unknown.", "That check is of clean faces. Among spectators only two values were checked, water's binding among O on Ru and CO's barrier to burning among O on Rh (with 0.44 of a layer, against the measured 0.5), and the mean absolute error was 0.18 eV (20% of the mean size) in rev-vdW-DF2, 0.33 (37%) in r²SCAN+rVV10, 0.18 (21%) in optB88-vdW and 0.27 (30%) in RPBE. These are too few for a pass.", "A lower arrangement may exist. A fragment that is no step's reactant has seldom had such a start.", "Of 161 random states and tops on covered faces, a search twice as long from another seed found one lower by over 0.1 eV for 29 (18%), by 1.12 eV at most, and only a higher one for 25. It found one for 1 of the 2 that had none.", "In 14 random cases with no spin in the narrower cells, VASP's r²SCAN+rVV10 gave the saddles' heights over their two ends within 0.008 eV of this program's on average (1.0% of their mean size), and 0.04 eV at worst."], "outcome": "On the lowest proposed path DFT found no saddle, and its start relaxed straight to the products. The top is no stationary point: DFT relaxed it with its reacting coordinates held where PET-MAD's path was highest, and with springs on any other bond within the adsorbate that was about to part.", "top_above_the_reactants_eV": {"covered": {"rev-vdW-DF2": 2.28, "r²SCAN+rVV10": 2.31, "optB88-vdW": 2.29, "RPBE": 3.36, "range": "1.08 eV, 42% of their mean size (0.03 eV without RPBE)"}}, "top_above_the_free_molecule_eV": {"covered": {"rev-vdW-DF2": 0.81, "r²SCAN+rVV10": 0.66, "optB88-vdW": 0.56, "RPBE": 2.99, "range": "2.43 eV, 194% of their mean size (0.25 eV without RPBE)", "signs": "agree"}}, "rates": {"about": "By transition-state theory, at kT/h over the highest in free energy of the top and the two sides, with no tunnelling, diffusion or count of equivalent paths. Where two fragments meet, a constant is per site, and is to be multiplied by both coverages. The adsorbate's atoms vibrate harmonically on a rigid slab, with imaginary modes and those under 50 cm⁻¹ raised to that, which understates the entropy of what is loosely bound. They leave out the layer's own vibrations and the entropy of its arrangements. The products apart have no energy here, so no rise to them is counted.", "°C": [200, 300, 400], "forward": {"rev-vdW-DF2_zero_point_change_to_the_top_eV": -0.03, "rev-vdW-DF2_prefactor_over_the_top_at_300_°C_per_s": "2.9e+12", "log10_rate_constant_per_s": {"rev-vdW-DF2": [-11.6, -7.3, -4.4], "r²SCAN+rVV10": [-11.8, -7.5, -4.5], "optB88-vdW": [-11.7, -7.4, -4.4], "RPBE": [-23.1, -16.8, -12.4], "range": [11.5, 9.5, 8.0], "range_without_RPBE": [0.2, 0.2, 0.1]}}, "from_the_gas": {"about": "Of an ideal gas that is trapped at every collision, and then either leaves or takes this step, on 15 sites a nm². It assumes a free way to where the path begins, which may be a ready hole in the layer, so the real chance may be orders of magnitude lower.", "collisions_per_site_and_s_at_10_Pa": [5100.0, 4600.0, 4300.0], "log10_chance_per_collision_if_the_way_in_is_free": {"rev-vdW-DF2": [-13.4, -11.6, -10.4], "r²SCAN+rVV10": [-11.8, -10.3, -9.2], "optB88-vdW": [-10.8, -9.5, -8.5], "RPBE": [-36.6, -30.8, -26.7], "range": [25.8, 21.3, 18.2], "range_without_RPBE": [2.6, 2.1, 1.9]}}}, "in_rev-vdW-DF2": {"apart": {"Mo(C6H6)2*": "no bond to the slab"}, "along_the_path": {"top": {"eV_against_the_top_on_the_structures_mesh": 0.0, "parting_Mo1–C14_Å": 2.98, "bonded": "Mo to 3 Mo; C to 1 Mo; Mo to a spectator's O"}, "after": {"eV_against_the_top_on_the_structures_mesh": -0.92, "parting_Mo1–C14_Å": 4.85, "bonded": "Mo to 4 Mo; Mo to a spectator's O"}}, "at_the_top": {"bonds_to_the_slab_Å": {"Mo1–Mo(s)": [2.65, 2.88, 2.89], "C16–Mo(s)": [2.6]}, "own_bonds_Å": {"Mo1–C2": 2.43, "Mo1–C4": 2.38, "C2–C4": 1.41, "Mo1–C6": 2.3, "C4–C6": 1.43, "Mo1–C8": 2.31, "C6–C8": 1.42, "Mo1–C10": 2.33, "C8–C10": 1.41, "Mo1–C12": 2.36, "C2–C12": 1.42, "C10–C12": 1.43, "C14–C16": 1.42, "C16–C18": 1.4, "C18–C20": 1.4, "C20–C22": 1.4, "C14–C24": 1.4, "C22–C24": 1.4}, "bader_charge_e": 0.75, "bader_charges_e": {"Mo1": 0.98, "C2": -0.1, "C4": -0.11, "C6": -0.13, "C8": -0.08, "C10": -0.12, "C12": -0.12, "C14": -0.06, "C16": -0.12, "C18": -0.03, "C20": 0.01, "C22": 0.01, "C24": -0.0}, "work_function_eV": {"the_layer_alone": 5.27, "with_it": 4.14}, "wavenumbers_cm-1": "54i 19i 27 61 71 88 103 121 135 144 187 217 274 296 328 378 388 406 419 577 583 592 595 602 676 695 764 801 826 841 849 889 902 913 932 934 951 964 974 984 996 999 1005 1009 1023 1088 1122 1129 1135 1146 1158 1292 1316 1334 1375 1422 1427 1429 1445 1459 1478 1550 1555 2865 2998 3075 3089 3097 3098 3107 3108 3111 3125 3127 3128", "to_the_nearest_spectators_Å": ["Mo1–O(l) 1.92", "H25–O(l) 2.27", "H17–O(l) 2.36"], "structure_Å": "Mo1 0.00 0.00 1.84; C2 -0.34 1.80 3.43; H3 -0.10 2.86 3.32; C4 -1.59 1.32 3.00; H5 -2.31 2.00 2.54; C6 -1.91 -0.07 3.12; H7 -2.90 -0.43 2.82; C8 -0.98 -0.96 3.70; H9 -1.21 -2.03 3.74; C10 0.29 -0.49 4.10; H11 1.04 -1.18 4.48; C12 0.61 0.89 3.94; H13 1.60 1.25 4.24; C14 2.89 0.72 1.95; H15 2.15 0.09 1.43; C16 2.73 2.12 2.11; H17 1.74 2.58 1.94; C18 3.73 2.89 2.71; H19 3.58 3.96 2.85; C20 4.91 2.28 3.14; H21 5.72 2.88 3.56; C22 5.06 0.89 3.02; H23 5.98 0.41 3.33; C24 4.05 0.12 2.44; H25 4.19 -0.95 2.30; Mo(s) 0.01 -1.23 -0.77; Mo(s) -2.16 0.26 -0.04; Mo(s) 0.07 1.75 -0.15; Mo(s) 2.38 3.13 -0.26; O(l) 0.28 -1.73 1.04; O(l) 4.70 -1.88 0.29; O(l) 0.43 3.65 0.30"}}, "notes": ["Mo(C6H6)2* is bound differently on the clean face (Mo to 6 Mo; C to 2 Mo (×4); C to 1 Mo (×5)), so the two faces' values are of unlike states.", "On the clean face, the Mo–C distance is already 2.86 Å in the minimum before the saddle, which is past what counts as a bond. ", "The two faces' tops are bound in unlike ways, so their difference includes a change of path."], "doubts": ["Some of these results are doubtful; see the notes after them."], "notes_on_the_results": {"doubts": ["Mo(C6H6)2* has no bond to the surface, but a Bader charge of +0.54 e in rev-vdW-DF2. The energy of such a transfer of charge depends on the cell's area, and these functionals tend to overstate it.", "In rev-vdW-DF2 1 of 5 starts of Mo(C6H6)2* didn't stay as they were. The lowest of those became Mo(C6H6)* + C6H6*, 3.39 eV above the given state, which may be short-lived.", "On PET-MAD 7 of 56 starts of Mo(C6H6)2* broke up, so it may split where it reaches the slab, as most of those starts put it in a ready hole in the layer. Its state is only the lowest that stayed whole.", "Mo(C6H6)2* on the clean face has a ring that lies on the slab, and holds its Mo by only one carbon, so it's well on the way to splitting."]}, "run_times": ["a search for a fragment's layers with the learned potential PET-MAD (139 atoms): 3,742 s on 16 vCPUs (AMD EPYC).", "anneals by molecular dynamics, and relaxations with a learned potential, and not DFT (117 atoms): 138 s on one shared H100.", "relaxations with a learned potential, and not DFT (117 atoms): 1 s on one shared H100.", "rev-vdW-DF2 relaxation of a slab in our DFT code, 4 runs (117 atoms): 170 to 453 s each on 16 vCPUs (AMD EPYC, Intel Xeon).", "rev-vdW-DF2 single point on a slab in our DFT code, with a search for lower electronic states, 4 runs (117 to 142 atoms): 123 to 995 s each on 16 vCPUs (AMD EPYC, Intel Xeon).", "a search for a fragment's poses with the learned potential PET-MAD (124 atoms): 1,890 s on 16 vCPUs (AMD EPYC).", "a search for a step's saddles with the learned potential PET-MAD, 3 runs (124 to 142 atoms): 1,811 to 8,031 s each on 16 vCPUs (AMD EPYC).", "a search for a fragment's poses among spectators with the learned potential PET-MAD (142 atoms): 2,407 s on 16 vCPUs (Intel Xeon).", "rev-vdW-DF2 search for a saddle and its ends in our DFT code, with the learned potential PET-MAD choosing the steps (142 atoms): 4,064 s on 16 vCPUs (Intel Xeon).", "r²SCAN+rVV10 single point on a slab in our DFT code, with a search for lower electronic states, 2 runs (117 to 142 atoms): 620 to 1,067 s each on 16 vCPUs (Intel Xeon).", "optB88-vdW single point on a slab in our DFT code, with a search for lower electronic states, 2 runs (117 to 142 atoms): 109 to 164 s each on 16 vCPUs (AMD EPYC, Intel Xeon).", "RPBE single point on a slab in our DFT code, with a search for lower electronic states, 2 runs (117 to 142 atoms): 69 to 96 s each on 16 vCPUs (AMD EPYC).", "rev-vdW-DF2 force constants of an adsorbate by finite differences in our DFT code, 5 runs (142 atoms): 1,320 to 1,681 s each on 16 vCPUs (AMD EPYC, Intel Xeon)."]}